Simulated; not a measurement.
{"formula": "CuHg(SeO3)2", "space_group": "P2_1/c", "property": "magnetic ordering temperature, exchange couplings and magnons", "method": {"name": "r²SCAN+U (U = 3 eV on Cu) fit to collinear orders' energies, with a classical Monte Carlo", "program": "The DFT code and UppASD 6.0.2", "known_error": "Our tests had too few crystals with such spins to give its error."}, "notes": ["The couplings are from the energies of collinear orders, with the relaxed crystal held. 13 runs were made, in cells of up to 80 atoms. The k-meshes have 8 to 16 points.", "The magnons are from linear spin-wave theory without anisotropy.", "Without a U, this fit gave KCuF₃ five times its measured temperature, so with spins on Cu its temperatures may be far too high.", "The Curie–Weiss temperature is much rougher than an ordering temperature, and can have the wrong sign where couplings compete.", "A coupling's neighbours are the number of such pairs that an atom of its first site has, on average.", "With the same couplings, quantum spins S would have mean-field and Curie–Weiss temperatures (S + 1)/S times as large as these classical ones.", "With a U the couplings and magnons may still be too strong. Classical spins order too low, which can hide that in the temperature.", "The values leave out spin–orbit coupling.", "The remaining notes are on the crystal's structure and ground state.", "In our tests on ten oxides and oxychlorides of divalent Cu, the gap in r²SCAN with a U missed measured ones by 0.4 eV on average, and was from 1.0 too narrow to 0.4 too wide.", "r²SCAN+U can choose the wrong magnetic order, or give one to a crystal that really has none."], "caution": "Some of these results are doubtful; see the notes after them.", "values": {"neel_temperature_K": 7.7, "mean_field_temperature_K": 12, "curie_weiss_temperature_K": 3.5, "model_keeps_the_order": true, "magnon_bandwidth_meV": 9.8, "fastest_magnon_speed_km_per_s": 1.9, "slowest_magnon_speed_km_per_s": 1.2, "mean_spins_with_what_they_induce_μB": {"Cu": 1.0}, "chief_couplings": [{"pair": "Cu–Cu", "distance_Å": 3.3, "neighbours": 1, "spins": "parallel", "J_meV": 0.05}, {"pair": "Cu–Cu", "distance_Å": 5.1, "neighbours": 1, "spins": "opposed", "J_meV": -1.15}, {"pair": "Cu–Cu", "distance_Å": 5.13, "neighbours": 2, "spins": "parallel", "J_meV": 0.79}, {"pair": "Cu–Cu", "distance_Å": 6.72, "neighbours": 2, "spins": "parallel", "J_meV": 0.18}, {"pair": "Cu–Cu", "distance_Å": 7.49, "neighbours": 2, "spins": "parallel", "J_meV": 0.05}]}, "structure": {"cell": {"a": 7.588, "b": 10.456, "c": 7.494, "beta": 94.76}, "sites": [["Cu", "4e", 0.1825, 0.0825, 0.4784], ["Hg", "4e", 0.24, 0.0574, 0.0105], ["Se", "4e", 0.0674, 0.7187, 0.7458], ["Se", "4e", 0.4498, 0.6053, 0.1883], ["O", "4e", 0.0386, 0.6201, 0.9218], ["O", "4e", 0.0463, 0.6134, 0.5692], ["O", "4e", 0.1352, 0.2093, 0.284], ["O", "4e", 0.2906, 0.0107, 0.7042], ["O", "4e", 0.3672, 0.0131, 0.3415], ["O", "4e", 0.493, 0.6369, 0.4105]], "relaxed_in": "r²SCAN+U (U = 3 eV on Cu)", "starting_structure": "a measured one from the Crystallography Open Database"}, "ground_state": {"method": "r²SCAN+U", "program": "dft", "energy_above_hull_meV_per_atom": 0, "magnetic_order": "antiferromagnetic"}, "notes_on_the_results": {"notes": ["Some of its fitted couplings may be false, so none of these values can be relied on.", "They are fitted to E = −Σ J e·e over pairs of unit vectors, so a positive J favours parallel spins. There are 6 couplings, out to 7.5 Å, which take in those of longer bonds. Of the couplings, 1 is too small to tell from none, and taken as none. The fit misses the energies by 0.02 meV per spin, where those energies span 3.1 meV per spin.", "All of one atom's couplings add up to: Cu +3.22 meV. In such a sum each counts as positive where it favours this order. In the model, parallel spins lie 1.2 meV per spin above this order, with the structure held.", "In the model this order is stable against every small turn, so no spiral, canting or other order lies lower.", "The fit has strong couplings of opposite signs at about 5.1 Å. They may stand in for a longer bond that it lacks, in which case its ordering temperature and magnons may be far off."]}, "run_times": {"this_property": ["r²SCAN+U single point, 13 runs (spin-polarised): from 15 s (40 atoms, 16 k-points) to 36 s (80 atoms, 12 k-points) on 16 vCPUs (AMD EPYC), summing to 5.5 min.", "UppASD, classical Heisenberg Monte Carlo temperature scan with the model's ground state and spin waves (8 spins and 32 couplings per cell, supercells of some thousands of spins): 17 s on 16 vCPUs (Intel Xeon).", "Together these used 92 vCPU-minutes."]}}